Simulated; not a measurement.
{"step": "Rh(C2H4)2(Cp)* → Rh(cyclo[CCHCHCHCH])(C2H4)2* + H*", "covered_by": "H*, 8 in the cell, or 5.1 a nm²", "abbreviations": {"Cp": "cyclopentadienyl, C5H5"}, "face": "Rh(111)", "about": "Part of a network of reactions for the thermal atomic layer deposition of Rh on itself. The slab was cut from the crystal at rev-vdW-DF2's lattice (a = 3.811 Å), and is 6.6 Å thick, with its lowest 50% of atoms held. In rev-vdW-DF2's tests of this slab with Cl, CO and an adatom, a finer k-mesh than the energies' moved an energy of adsorption by up to 0.01 eV (0.6%), a wider cell (where the site was the same) by 0.04 eV (2.1%), and more held layers by 0.06 eV (3.0%), where the percentages are of those energies' mean size. The clean slab has no moment in rev-vdW-DF2, but r²SCAN+rVV10 has a magnetic state that is 3 meV an atom lower, which isn't used.", "method": "Plane-wave PAW DFT in our DFT code. rev-vdW-DF2 made the structures and vibrations, from starts that learned potentials proposed, and r²SCAN+rVV10, optB88-vdW and RPBE are single points on those structures. optB88-vdW is close kin to rev-vdW-DF2, so their agreement shows little. RPBE has no dispersion, so it binds large fragments too weakly, to the slab and to each other. A star marks what is adsorbed. Energies are electronic, with no zero-point energy unless they say so. PET-MAD ran with D3 dispersion. The slab is Rh100, with its lowest 50 atoms held, in a cell of 1.57 nm² by 27.5 Å, with a dipole correction. Its k-mesh is 2×2 shifted for structures and 3×3 for energies, which are extrapolated from a Gaussian smearing of 0.2 eV. Each energy had a search for lower electronic states. rev-vdW-DF2's also tested for a magnet, and the other methods have spin only where it found one. In a bond or a structure the slab's atoms are marked (s) and the layer's (l), and z is from the slab's highest atom under the layer alone. Atoms count as bonded within 1.22 times the sum of their covalent radii plus 0.1 Å, and hollows of different stacking aren't told apart. Wavenumbers are with the slab held still, so by the reduced mass the stretch of a bond to one of its atoms is too low, by up to about half where that atom is much the lighter. The layer is held still too, so the stretch of a heavy atom's bond to one of its light atoms can be several times too low. The layer's copies are spectators, and whatever the equation names is added to them. Every structure has that same count, which stay whole on the slab but are arranged anew, and its energy is taken against the layer alone, as its own search arranged it, which needn't be the lowest way. What is added can squeeze the spectators into the rest of a small cell, which can cost more than on a wide face at this coverage. Only a metal atom that is added, bare or in a complex, may bond to spectators, and not if one of its ligands is their like. Any other bond to one counts as another species, and so as another step. Whether such a layer would form, or last at a process's temperature, isn't tested here. Each reactant and product is at its lowest found, in a cell of its own with the whole layer. But Rh(C2H4)2(Cp)* was sought by landing the free molecule, so a lower form may lie behind a barrier. A path may pass through such a form, and the values still count from the given one.", "the_layer_alone_in_rev-vdW-DF2": {"copies_by_their_bonds": {"H to 3 Rh": 8}}, "search": "The learned potential PET-MAD began 18 scans and 40 guesses with the bonds half made, tried tops in 64 further arrangements of the spectators, and refined the lowest. DFT tried 3 of its lowest paths, and a lower one may exist. Moves between sites, of the spectators too, are taken to be faster than the step.", "known_errors": ["Against 15 barriers of small molecules on Ru, Rh, Ir and NiAl, derived from measurements (three are those of functionals that match molecular beams, one of them RPBE), the mean absolute error was 0.41 eV (46% of the mean size) in rev-vdW-DF2, 0.50 (55%) in r²SCAN+rVV10, 0.35 (39%) in optB88-vdW and 0.16 (18%) in RPBE. On average rev-vdW-DF2 put the 7 from the gas 0.56 eV (77%) too low, the 5 splittings on the surface 0.29 eV (31%) too low and the 3 recombinations 0.28 eV (22%) too high. In rev-vdW-DF2, 29 differences between them of over 0.2 eV (0.87 on average) were 58% off, and 86% had the right sign. So rev-vdW-DF2 missed our pass mark (0.2 eV and 25%, with differences under 50% off and 85% right in sign). RPBE met it. Trends between faces are barely tested. No measured case had a halogen, a precursor or a large ligand, or was on Mo or a silicide.", "In all 26 whole reactions that were checked against tabulated enthalpies (of metal halides, carbonyls and RuO₄), all four methods put the way from the gaseous precursor to the film too far uphill, by a mean 1.6 to 1.9 eV a molecule (47% to 57% of the mean size). Their spread doesn't show this error, and how it's shared among the steps is unknown.", "That check is of clean faces. Among spectators only two values were checked, water's binding among O on Ru and CO's barrier to burning among O on Rh (with 0.44 of a layer, against the measured 0.5), and the mean absolute error was 0.18 eV (20% of the mean size) in rev-vdW-DF2, 0.33 (37%) in r²SCAN+rVV10, 0.18 (21%) in optB88-vdW and 0.27 (30%) in RPBE. These are too few for a pass.", "A lower arrangement may exist. A fragment that is no step's reactant has seldom had such a start.", "Of 161 random states and tops on covered faces, a search twice as long from another seed found one lower by over 0.1 eV for 29 (18%), by 1.12 eV at most, and only a higher one for 25. It found one for 1 of the 2 that had none.", "In 14 random cases with no spin in the narrower cells, VASP's r²SCAN+rVV10 gave the saddles' heights over their two ends within 0.008 eV of this program's on average (1.0% of their mean size), and 0.04 eV at worst."], "outcome": "The top is a saddle that was converged on DFT's forces, with a negative curvature along its mode. DFT relaxations from its two sides gave the structures before and after it. Those could stop at 0.05 eV/Å, so either may be a shelf and no true minimum.", "top_above_the_reactants_eV": {"covered": {"rev-vdW-DF2": 0.58, "r²SCAN+rVV10": 0.62, "optB88-vdW": 0.58, "RPBE": 0.47, "range": "0.15 eV, 27% of their mean size (0.04 eV without RPBE)"}, "clean": {"rev-vdW-DF2": 0.59, "r²SCAN+rVV10": 0.61, "optB88-vdW": 0.6, "RPBE": 0.58}}, "top_above_the_free_molecule_eV": {"covered": {"rev-vdW-DF2": -0.77, "r²SCAN+rVV10": -1.12, "optB88-vdW": -0.74, "RPBE": 0.86, "range": "1.98 eV, 227% of their mean size (0.38 eV without RPBE)", "signs": "differ, but only by RPBE's"}, "clean": {"rev-vdW-DF2": -0.82, "r²SCAN+rVV10": -1.17, "optB88-vdW": -0.78, "RPBE": 0.84}}, "rise_of_the_top_from_the_clean_face_eV": {"rev-vdW-DF2": 0.05, "r²SCAN+rVV10": 0.04, "optB88-vdW": 0.04, "RPBE": 0.02, "range": "0.03 eV, of values near zero (0.01 eV without RPBE)", "signs": "too near zero to tell"}, "rates": {"about": "By transition-state theory, at kT/h over the highest in free energy of the top and the two sides, with no tunnelling, diffusion or count of equivalent paths. Where two fragments meet, a constant is per site, and is to be multiplied by both coverages. The adsorbate's atoms vibrate harmonically on a rigid slab, with imaginary modes and those under 50 cm⁻¹ raised to that, which understates the entropy of what is loosely bound. They leave out the layer's own vibrations and the entropy of its arrangements. The products apart have no energy here, so no rise to them is counted.", "°C": [200, 300, 400], "forward": {"rev-vdW-DF2_zero_point_change_to_the_top_eV": -0.12, "rev-vdW-DF2_prefactor_over_the_top_at_300_°C_per_s": "1.0e+13", "log10_rate_constant_per_s": {"rev-vdW-DF2": [8.0, 8.9, 9.6], "r²SCAN+rVV10": [7.6, 8.6, 9.3], "optB88-vdW": [8.1, 9.0, 9.6], "RPBE": [9.2, 9.9, 10.5], "range": [1.6, 1.3, 1.2], "range_without_RPBE": [0.5, 0.4, 0.3]}}, "from_the_gas": {"about": "Of an ideal gas that is trapped at every collision, and then either leaves or takes this step, on 15 sites a nm². It assumes a free way to where the path begins, which may be a ready hole in the layer, so the real chance may be orders of magnitude lower.", "collisions_per_site_and_s_at_10_Pa": [5400.0, 4900.0, 4500.0], "log10_chance_per_collision_if_the_way_in_is_free": {"rev-vdW-DF2": [0.0, 0.0, 0.0], "r²SCAN+rVV10": [0.0, 0.0, 0.0], "optB88-vdW": [0.0, 0.0, 0.0], "RPBE": [-12.7, -11.2, -10.0], "range": [12.7, 11.2, 10.0], "range_without_RPBE": [0.0, 0.0, 0.0]}}}, "in_rev-vdW-DF2": {"apart": {"Rh(C2H4)2(Cp)*": "C to 1 Rh (×5)", "H*": "H to 3 Rh"}, "along_the_path": {"before": {"eV_against_the_top_on_the_structures_mesh": -0.55, "parting_C22–H23_Å": 1.09, "bonded": "C to 1 Rh (×5)"}, "top": {"eV_against_the_top_on_the_structures_mesh": 0.0, "parting_C22–H23_Å": 1.56, "bonded": "C to 1 Rh (×2); C to 3 Rh; H to 1 Rh"}, "after": {"eV_against_the_top_on_the_structures_mesh": -0.78, "parting_C22–H23_Å": 3.06, "bonded": "C to 2 Rh; H to 3 Rh"}}, "at_the_top": {"bonds_to_the_slab_Å": {"C14–Rh(s)": [2.48], "C20–Rh(s)": [2.33], "C22–Rh(s)": [2.03, 2.4, 2.52], "H23–Rh(s)": [1.62]}, "own_bonds_Å": {"Rh1–C2": 2.12, "Rh1–C5": 2.14, "C2–C5": 1.41, "Rh1–C8": 2.14, "Rh1–C11": 2.14, "C8–C11": 1.41, "Rh1–C14": 2.2, "Rh1–C16": 2.27, "C14–C16": 1.44, "Rh1–C18": 2.28, "C16–C18": 1.41, "Rh1–C20": 2.35, "C18–C20": 1.45, "Rh1–C22": 2.36, "C14–C22": 1.48, "C20–C22": 1.47}, "bader_charge_e": 0.07, "bader_charges_e": {"Rh1": 0.51, "C2": -0.08, "C5": -0.1, "C8": -0.09, "C11": -0.09, "C14": -0.17, "C16": -0.06, "C18": -0.08, "C20": -0.14, "C22": -0.21}, "work_function_eV": {"the_layer_alone": 5.48, "with_it": 4.46}, "wavenumbers_cm-1": "743i 23 36 45 58 71 95 133 147 186 194 199 232 285 324 355 388 407 432 463 489 515 549 681 703 741 764 790 798 799 804 808 868 890 899 932 942 954 961 962 1000 1038 1060 1091 1181 1185 1199 1207 1236 1281 1344 1388 1422 1429 1484 1494 1802 3005 3015 3020 3033 3061 3068 3084 3092 3106 3117 3131 3150", "to_the_nearest_spectators_Å": ["H23–H(l) 2.91", "H6–H(l) 3.15", "H15–H(l) 3.23"], "structure_Å": "Rh1 0.00 0.00 4.03; C2 -1.65 -0.80 5.11; H3 -1.40 -0.98 6.16; H4 -2.52 -0.16 4.95; C5 -1.26 -1.73 4.12; H6 -1.81 -1.79 3.18; H7 -0.72 -2.64 4.39; C8 1.14 0.10 5.84; H9 1.82 0.95 5.79; H10 0.49 0.09 6.72; C11 1.43 -1.10 5.17; H12 1.03 -2.05 5.53; H13 2.35 -1.20 4.58; C14 -1.07 0.98 2.38; H15 -2.12 0.71 2.27; C16 -0.56 2.04 3.21; H17 -1.17 2.77 3.73; C18 0.85 1.95 3.20; H19 1.53 2.61 3.74; C20 1.27 0.92 2.27; H21 2.26 0.47 2.27; C22 0.07 0.31 1.70; H23 0.09 -1.25 1.69; Rh(s) -1.39 1.42 -0.04; Rh(s) 1.36 1.42 0.00; Rh(s) -0.01 -0.94 0.10; H(l) -0.04 -4.06 0.95; H(l) -4.04 -1.72 0.96; H(l) -4.03 2.95 0.95"}}, "notes": ["In RPBE the reactant lies above the free molecule at this structure, so barriers and rates from that state mean little there."], "doubts": ["The barrier to getting through the layer from the gas has no estimate here, and may be what limits this step."], "run_times": ["a search for a fragment's layers with the learned potential PET-MAD (137 atoms): 1,607 s on 16 vCPUs (AMD EPYC).", "anneals by molecular dynamics, and relaxations with a learned potential, and not DFT (108 atoms): 67 s on one shared H100.", "relaxations with a learned potential, and not DFT (108 atoms): 1 s on one shared H100.", "rev-vdW-DF2 relaxation of a slab in our DFT code, 4 runs (108 atoms): 54 to 100 s each on 16 vCPUs (AMD EPYC, Intel Xeon).", "rev-vdW-DF2 single point on a slab in our DFT code, with a search for lower electronic states, 4 runs (108 to 131 atoms): 49 to 2,708 s each on 16 vCPUs (AMD EPYC, Intel Xeon).", "a search for a fragment's poses with the learned potential PET-MAD (123 atoms): 1,338 s on 16 vCPUs (AMD EPYC).", "a search for a step's saddles with the learned potential PET-MAD, 2 runs (123 to 131 atoms): 2,639 to 3,551 s each on 16 vCPUs (AMD EPYC, Intel Xeon).", "a search for a fragment's poses among spectators with the learned potential PET-MAD (131 atoms): 418 s on 16 vCPUs (Intel Xeon).", "rev-vdW-DF2 search for a saddle and its ends in our DFT code, with the learned potential PET-MAD choosing the steps (131 atoms): 3,181 s on 16 vCPUs (AMD EPYC).", "r²SCAN+rVV10 single point on a slab in our DFT code, with a search for lower electronic states, 2 runs (108 to 131 atoms): 271 to 632 s each on 16 vCPUs (AMD EPYC).", "optB88-vdW single point on a slab in our DFT code, with a search for lower electronic states, 2 runs (108 to 131 atoms): 90 to 535 s each on 16 vCPUs (AMD EPYC, Intel Xeon).", "RPBE single point on a slab in our DFT code, with a search for lower electronic states, 2 runs (108 to 131 atoms): 94 to 100 s each on 16 vCPUs (AMD EPYC).", "rev-vdW-DF2 force constants of an adsorbate by finite differences in our DFT code, 4 runs (131 atoms): 1,827 to 3,575 s each on 16 vCPUs (AMD EPYC, Intel Xeon)."]}